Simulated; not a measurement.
{"material": "amorphous As₉S₈₅Se₆", "family": "infrared chalcogenide glasses", "design": {"base": "S", "second": "Se", "second_percent": 6, "third": "As", "third_percent": 9, "fourth": null, "fourth_percent": 0}, "nominal_atomic_percent": {"As": 9.0, "S": 85.0, "Se": 6.0}, "method": "One cell of this glass, which learned potentials quenched from the melt and DFT then relaxed. One cell's values scatter about the glass's. The melts were cooled under a load, which was chosen to bring six trial glasses near their measured densities. So fast a quench leaves more disorder than a real glass has, and the composition may really crystallise or unmix. VASP then calculated the cells in r²SCAN+rVV10 at one k-point, without spin. A cell counts as relaxed if no force is over 0.15 eV/Å. A learned potential proposes how the ions follow a strain or a field, and directions in which it slides are pinned. That can leave one cell's modulus a fifth too high. The moduli are Voigt's averages, an upper bound. Neighbours are counted within 0.4 Å of the sum of their covalent radii but not across four-membered rings, and their means are over the atoms. The mean bond length averages each kind of bond's median. The formation energy is from the elements' crystals and molecules, whose runs had their own cutoff and k-meshes, with no correction. The electrons' responses are plain r²SCAN's. The spectrum is of independent electrons on a finer mesh, with the empty bands raised by HSE06's shift. Tauc's line is fitted where α is 100,000 to 400,000 per cm. The index is at 1550 nm, from that spectrum alone. The index leaves out the defects' absorption, below the Tauc gap or under 0.25 eV in r²SCAN. A nearly gapless cell's index can be a fifth from the others'.", "check_against_measurements": {"summary": "Against measurements on chalcogenide films and glasses, this method's mean error, and its root-mean-square error in a change, were: density 3% low and 4% (32 cases, and 1 with no value); Young's modulus 14% low and 20% (32 cases); index 7% high and 11% (18 cases); dielectric constant κ 4% high and 24% (8 cases, and 2 with no value); Tauc gap 22% low and 29% (27 cases). Over amorphous materials of all sorts, they were 1% high and 2% for 50 bond lengths, and 1% high and 13% for 53 coordination numbers. Between like materials the Tauc gap did no better than predicting no change. There were too few cases to judge dielectric constant κ. No formation energy or thermal conductivity was compared.", "properties": {"density": {"bar": "met", "least_change_taken_as_resolved": "10%"}, "Young's modulus": {"bar": "missed, with an error in a change of 20%, against a bar of 13% and 44% for predicting no change", "least_change_taken_as_resolved": "22%"}, "refractive index": {"bar": "missed, with an error in a change of 11%, against a bar of 3.5% and 22% for predicting no change", "least_change_taken_as_resolved": "13%"}, "mean bond length": {"bar": "missed, with an error in a change of 2.7% among films, against a bar of 2% and 22% for predicting no change", "least_change_taken_as_resolved": "4%"}, "mean coordination number": {"bar": "missed, with an error in a change of 13% (15% among films), against a bar of 10% and 69% for predicting no change", "least_change_taken_as_resolved": "17%"}}, "failed": {"Tauc gap, between like materials": "an error in a change of 29%, against a bar of 9% and 24% for predicting no change"}}, "atoms_in_the_cell": {"As": 8, "S": 83, "Se": 6}, "density_g_per_cm3": 2.384, "youngs_modulus_gpa": 11.931, "mean_coordination": 2.082, "mean_bond_length_angstrom": 2.128, "formation_energy_ev_per_atom": 0.049, "static_dielectric_constant": 5.281, "refractive_index": 2.179, "tauc_gap_ev": 2.261, "bulk_modulus_gpa": 8.624, "shear_modulus_gpa": 4.7, "electronic_dielectric_constant": 4.801, "hse06_gap_between_levels_at_gamma_ev": 2.754, "failures": [], "structure_from_the_learned_potential": {"cubic_cell_side_angstrom": 13.726, "positions_angstrom": {"As": [[7.001, 2.492, 8.004], [8.142, 6.946, 8.064], [9.241, 13.209, 8.635], [12.306, 11.097, 13.28], [3.276, 1.716, 11.753], [12.151, 4.903, 2.695], [3.89, 9.863, 0.585], [7.749, 10.454, 3.542]], "S": [[11.821, 2.714, 11.355], [2.022, 0.705, 7.037], [7.465, 5.093, 10.97], [7.423, 5.313, 1.595], [0.057, 6.14, 3.672], [0.052, 0.76, 13.318], [1.991, 2.672, 6.753], [12.132, 0.826, 12.012], [12.621, 9.63, 3.507], [13.257, 11.555, 11.3], [8.984, 4.35, 0.707], [11.129, 0.726, 5.571], [2.886, 4.935, 2.595], [8.634, 10.786, 0.328], [0.515, 10.656, 0.745], [0.927, 3.887, 12.889], [11.913, 3.915, 5.951], [4.382, 9.241, 7.371], [3.16, 10.719, 6.6], [11.917, 12.982, 6.746], [12.097, 7.237, 9.695], [13.069, 1.356, 1.429], [7.828, 3.844, 6.324], [7.745, 13.566, 11.729], [3.794, 3.584, 7.265], [4.909, 2.6, 10.428], [9.961, 9.971, 6.152], [6.575, 11.574, 6.962], [0.832, 5.565, 11.71], [12.632, 2.145, 5.252], [11.759, 8.916, 12.928], [9.745, 5.332, 8.352], [3.757, 7.354, 6.953], [11.507, 13.359, 8.717], [0.706, 9.849, 10.9], [7.247, 13.318, 5.985], [7.102, 6.953, 10.06], [1.854, 13.301, 3.405], [7.587, 8.539, 4.757], [8.401, 1.577, 12.618], [9.036, 1.742, 8.567], [8.264, 0.301, 1.994], [9.582, 11.342, 4.648], [13.665, 13.161, 3.99], [4.037, 7.994, 3.533], [1.031, 7.064, 13.12], [0.905, 2.237, 9.779], [9.374, 12.703, 10.874], [9.524, 0.946, 0.489], [1.166, 0.39, 9.047], [7.059, 10.162, 12.901], [11.072, 9.012, 9.553], [6.51, 6.387, 0.076], [5.973, 5.035, 12.348], [3.011, 6.98, 13.611], [2.132, 6.965, 8.179], [12.412, 13.358, 2.324], [6.442, 11.978, 8.928], [0.161, 9.844, 5.141], [4.397, 5.971, 3.545], [3.995, 8.44, 12.54], [5.498, 11.307, 13.63], [3.685, 0.293, 0.892], [4.866, 0.383, 2.528], [12.72, 2.907, 9.469], [5.923, 0.99, 6.587], [10.992, 6.702, 2.02], [2.738, 11.382, 3.372], [1.43, 4.662, 4.021], [0.071, 9.044, 1.921], [2.9, 3.455, 13.198], [0.62, 6.67, 6.85], [8.919, 9.454, 1.832], [6.85, 5.585, 6.697], [4.562, 12.852, 9.428], [10.662, 5.844, 10.094], [4.083, 11.472, 4.897], [7.72, 1.849, 3.19], [5.269, 8.847, 2.12], [9.59, 8.22, 5.175], [10.706, 4.638, 4.461], [4.93, 0.814, 13.031], [1.937, 10.519, 9.498]], "Se": [[3.62, 11.459, 10.788], [13.095, 8.515, 6.724], [3.88, 4.24, 9.374], [5.63, 2.481, 2.64], [10.357, 5.951, 0.054], [10.096, 9.121, 11.536]]}}, "structure_relaxed_by_dft": {"cubic_cell_side_angstrom": 13.753, "positions_angstrom": {"As": [[6.95, 2.611, 7.902], [8.109, 6.951, 8.148], [9.246, 13.293, 8.622], [12.35, 11.204, 13.231], [3.386, 1.648, 11.773], [12.189, 5.041, 2.648], [3.929, 9.744, 0.71], [7.83, 10.472, 3.63]], "S": [[11.827, 2.64, 11.307], [1.983, 0.675, 6.999], [7.684, 5.108, 11.228], [7.367, 5.314, 1.725], [0.145, 6.18, 3.603], [0.061, 0.783, 13.34], [1.899, 2.647, 6.801], [12.214, 0.794, 11.961], [12.638, 9.56, 3.401], [13.275, 11.508, 11.21], [8.925, 4.402, 0.821], [11.105, 0.792, 5.512], [2.992, 4.897, 2.571], [8.623, 10.937, 0.394], [0.511, 10.781, 0.745], [0.955, 3.818, 12.767], [12.025, 3.982, 5.873], [4.283, 9.391, 7.423], [3.052, 10.785, 6.585], [11.905, 13.119, 6.733], [12.121, 7.24, 9.704], [12.998, 1.379, 1.369], [7.833, 3.932, 6.241], [7.755, 13.674, 11.758], [3.737, 3.525, 7.31], [4.994, 2.527, 10.391], [9.942, 10.06, 6.309], [6.515, 11.673, 6.968], [0.859, 5.543, 11.674], [12.595, 2.178, 5.103], [11.735, 9.002, 13.046], [9.781, 5.385, 8.233], [3.787, 7.45, 6.987], [11.497, 13.555, 8.693], [0.715, 9.783, 11.041], [7.183, 13.41, 5.981], [7.311, 6.909, 10.266], [1.777, 13.317, 3.395], [7.688, 8.557, 4.826], [8.444, 1.632, 12.667], [8.933, 1.786, 8.618], [8.295, 0.321, 2.001], [9.664, 11.368, 4.736], [13.595, 13.175, 3.925], [4.177, 7.933, 3.624], [1.018, 6.994, 13.138], [0.97, 2.013, 9.862], [9.357, 12.788, 10.881], [9.559, 0.993, 0.518], [1.089, 0.232, 8.955], [7.044, 10.299, 13.011], [11.094, 9.003, 9.624], [6.297, 6.247, 0.177], [6.043, 4.876, 12.444], [2.986, 6.944, 13.675], [2.142, 6.935, 8.126], [12.358, 13.399, 2.259], [6.412, 12.084, 8.955], [0.074, 9.845, 5.078], [4.46, 5.899, 3.629], [4.033, 8.392, 12.634], [5.411, 11.311, 0.007], [3.684, 0.399, 0.963], [4.826, 0.502, 2.62], [12.977, 2.979, 9.505], [5.857, 1.068, 6.559], [11.008, 6.813, 1.94], [2.694, 11.416, 3.318], [1.451, 4.617, 3.886], [0.103, 9.084, 1.797], [2.941, 3.443, 13.126], [0.674, 6.638, 6.755], [9.018, 9.589, 1.87], [6.828, 5.64, 6.696], [4.509, 12.804, 9.454], [10.724, 5.766, 9.994], [4.014, 11.476, 4.85], [7.757, 1.827, 3.254], [5.388, 8.761, 2.186], [9.686, 8.297, 5.341], [10.803, 4.854, 4.488], [4.988, 0.791, 13.127], [2.06, 10.158, 9.641]], "Se": [[3.713, 11.284, 10.794], [13.13, 8.465, 6.649], [3.851, 4.152, 9.418], [5.748, 2.563, 2.626], [10.261, 5.99, 0.04], [10.109, 9.183, 11.612]]}}, "run_times": ["melt and quench on a learned NEP in LAMMPS, and an anneal on PET-MAD-S 1.6, 6 runs (97 to 104 atoms): 1,179 to 1,331 s each on 4 vCPUs (AMD EPYC).", "r²SCAN+rVV10 relaxation in VASP, 6 runs (97 to 104 atoms): 332 to 5,881 s each on 16 vCPUs (AMD EPYC, Intel Xeon).", "r²SCAN response to a field in VASP, 2 runs (97 to 104 atoms): 1,241 to 2,090 s each on 16 vCPUs (AMD EPYC).", "r²SCAN+rVV10 force constants in VASP, 2 runs (97 to 104 atoms): 377 to 627 s each on 16 vCPUs (AMD EPYC, Intel Xeon).", "r²SCAN+rVV10 elastic constants in VASP, 5 runs (97 to 104 atoms): 644 to 7,009 s each on 16 vCPUs (AMD EPYC).", "HSE06 levels in VASP, 4 runs (97 to 104 atoms): 136 to 2,085 s each on 16 vCPUs (AMD EPYC).", "r²SCAN optical spectrum in VASP, 4 runs (97 to 104 atoms): 467 to 1,344 s each on 16 vCPUs (AMD EPYC, Intel Xeon).", "r²SCAN response to a field in VASP, with no result, 2 runs: 79 to 242 s each on 16 vCPUs (AMD EPYC, Intel Xeon).", "r²SCAN+rVV10 elastic constants in VASP, with no result: 263 s on 16 vCPUs (AMD EPYC)."]}